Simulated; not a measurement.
{"formula": "CuSO4", "space_group": "Pnma", "property": "surface energy and band edges", "of": {"face": "(1 1 0)", "termination": "O, with 2 O at 0.96 Å beneath it as cut"}, "method": {"name": "r²SCAN on a slab, with HSE06 for the band edges that are marked so", "program": "dft", "known_error": "Magnets with a gap are untested, and on ten faces of other crystals ionisation energies were on average 0.8 eV too low in r²SCAN and 0.4 eV off in HSE06, and up to 1.7 and 1.1 too low."}, "notes": ["The slab was started in the crystal's magnetic order, and no other was tried at the face.", "The band edges are the crystal's own, and leave out the face's states in the gap.", "The moments are sizes, for each element's outermost atoms, however deep those lie. Each is within a sphere whose radius is about 0.4 of its atom's shortest bond, so a change in that bond at the face changes the value by that alone.", "The cut isn't flat, but goes round some atoms.", "The cut breaks 11.5 Cu–O (1.91 to 2.39 Å) bonds per nm², for the two new faces together.", "The slab's atoms weren't shaken in DFT, so any distortion that orders the orbitals at the face may have been missed. In our tests with a U on six faces whose ions have a choice of orbitals, shaking lowered two surface energies, by 12 and 23%.", "The slab is bare and stoichiometric. A learned potential (PET-OMat) chose its cut and starting positions, from which r²SCAN relaxed it, with its middle held. A reconstruction may have been missed.", "The remaining notes are on the crystal's structure and ground state.", "r²SCAN can choose the wrong magnetic order, or give one to a crystal that really has none."], "caution": "The crystal's structure or ground state is in some doubt; see the notes after the results.", "values": {"surface_energy_J_per_m2": 0.49, "ionisation_energy_eV": 7.85, "electron_affinity_eV": 6.7, "ionisation_energy_hse06_eV": 9.36, "electron_affinity_hse06_eV": 5.54, "gap_at_face_eV": 0.62, "filled_surface_states_above_valence_top_eV": 0.11, "empty_surface_states_below_conduction_bottom_eV": 0.42, "tensile_surface_stress_averaged_over_directions_N_per_m": 0.9, "outer_atoms_move_out_from_slab_middle_A": {"O": 0.03}, "moment_within_spheres_of_topmost_atoms_μB": {"Cu": 0.67}, "their_moment_within_spheres_in_the_crystal_μB": {"Cu": 0.71}}, "structure": {"cell": {"a": 8.386, "b": 6.665, "c": 4.877}, "sites": [["Cu", "4a", 0, 0, 0], ["S", "4c", 0.1837, 0.25, 0.4471], ["O", "4c", 0.1305, 0.25, 0.7305], ["O", "4c", 0.3661, 0.25, 0.4333], ["O", "8d", 0.1334, 0.0652, 0.3059]], "relaxed_in": "r²SCAN", "starting_structure": "a measured one from the Crystallography Open Database", "slab": {"atoms": 72, "thickness_A": 15.7, "surface_cell": {"a": 4.88, "b": 10.71, "gamma": 90.0}}}, "ground_state": {"method": "r²SCAN", "program": "dft", "energy_above_hull_meV_per_atom": 0, "magnetic_order": "antiferromagnetic"}, "notes_on_the_results": {"notes": ["The remaining notes are on the crystal's structure and ground state.", "Without a U, the gap in r²SCAN of a compound with moments on an open d shell can be several times too narrow."]}, "run_times": {"this_property": ["The learned potential PET-OMat, first guess at the structure, which DFT may not use (24 atoms): 11 s on 4 vCPUs (Intel Xeon).", "The learned potential PET-OMat, screening and relaxations of candidate slabs, 3 runs (at most 96 atoms): from 3.8 min (1 face) to 11 min (13 faces) on 16 vCPUs, summing to 21 min.", "r²SCAN relaxation in a fixed cell, 8 runs (spin-polarised, cell with vacuum): from 56 s (48 atoms, 8 k-points, 6 steps) to 3.4 min (72 atoms, 15 k-points, 6 steps) on 16 vCPUs, summing to 16 min.", "r²SCAN single point, 16 runs (spin-polarised): from 17 s (24 atoms, 63 k-points) to 4.8 min (120 atoms, 16 k-points, cell with vacuum) on 16 vCPUs (AMD EPYC), summing to 20 min.", "r²SCAN single point with band energies, 4 runs (spin-polarised, cell with vacuum): from 2.8 min (72 atoms, 18 k-points, bands at 18 k-points) to 8.6 min (120 atoms, 16 k-points, bands at 20 k-points) on 16 vCPUs (AMD EPYC), summing to 19 min.", "r²SCAN single point with band energies (24 atoms, 32 k-points, bands at 1 k-point, spin-polarised): 30 s on 4 vCPUs (AMD EPYC).", "HSE06 single point with band energies (24 atoms, 32 k-points, bands at 2 k-points, spin-polarised): 76 s on 16 vCPUs (AMD EPYC).", "HSE06 single point, unfinished (72 atoms, 4 k-points, spin-polarised, cell with vacuum): 5.0 h on 16 vCPUs (AMD EPYC).", "HSE06 single point, 3 runs (48 atoms, 8 k-points, spin-polarised, cell with vacuum): 45 to 63 min each on 16 vCPUs (AMD EPYC), summing to 2.8 h.", "Together these used 145 vCPU-hours.", "These runs were for 4 cuts of its faces together."]}}